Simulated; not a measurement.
{"formula": "InGa7N8", "space_group": "Cm", "property": "point defect", "of": {"defect": "O on N's site", "site": ["N", "2a", 0.2747, 0, 0.6686]}, "method": {"name": "HSE06 supercell at one k-point, with the atoms held where r²SCAN left them after a search in PBEsol, and corrected for its size", "program": "VASP 6.6.1, with our DFT code for the band gap and the permittivities, and pydefect 0.10.1 for the correction", "known_error": "Twenty donors' levels were 0.13 eV from measured ones on average, but the eight deeper than 0.1 eV were 0.3 off and the worst 1.2."}, "notes": ["A DX centre isn't ruled out, since the search has missed that deep state of charge −1 in other such donors. Only the nearest neighbours are listed, so longer bonds may be left out.", "The remaining notes are on the crystal's structure and ground state.", "The gap in r²SCAN is typically 20 to 30% too narrow, by our tests."], "caution": "Some of these results are doubtful; see the notes after them.", "structure": {"cell": {"a": 10.509, "b": 6.455, "c": 7.669, "beta": 133.15}, "sites": [["In", "2a", 0, 0, 0], ["Ga", "2a", 0.0865, 0, 0.6668], ["Ga", "2a", 0.501, 0, 0.0054], ["Ga", "2a", 0.578, 0, 0.6665], ["Ga", "4b", 0.2498, 0.2524, 0.5026], ["Ga", "4b", 0.3363, 0.2496, 0.1729], ["N", "2a", 0.2018, 0, 0.0009], ["N", "2a", 0.2747, 0, 0.6686], ["N", "2a", 0.69, 0, 0.0039], ["N", "2a", 0.7544, 0, 0.6489], ["N", "4b", 0.0246, 0.2636, 0.1807], ["N", "4b", 0.4376, 0.2522, 0.5038]], "relaxed_in": "r²SCAN", "starting_structure": "an ordered model of a disordered alloy, made by putting other elements into a structure from the Materials Project or the Crystallography Open Database and relaxing it with the learned potential PET-OMat"}, "values": {"host_band_gap_eV": 2.69, "stable_charges": [1, 0], "transition_levels": [{"charges": "+1/0", "above_valence_band_eV": 2.67, "below_conduction_band_eV": 0.02, "kind": "shallow donor"}]}, "ground_state": {"method": "r²SCAN", "program": "our DFT code", "energy_above_hull_meV_per_atom": 30, "magnetic_order": "none"}, "notes_on_the_results": {"notes": ["Charges from +1 to −1 were calculated, in a supercell of 64 atoms whose images lie 10.0 Å apart. There, at one mean-value k-point, away from Γ, VASP relaxed eleven defect structures with PBEsol, and then, with r²SCAN, the best at each charge that the defect held. A relaxation stops, often at its first step in the second functional, once it is predicted to gain under 4 meV more in the first or 8 meV in the second, and that gain is counted. One that runs out of steps may have up to 50 meV left. The size correction (after Kumagai and Oba) uses a static permittivity of 10.0 to 11.0 by axis. Of three sites it is on the one that is lowest at a charge of +1, by 0.00 and 0.01 eV in PBEsol. Its other charges were started only there, and on another site its levels may differ. Of the six sites that N has, only three were calculated.", "VASP then ran HSE06 on two of the defect's structures and on the perfect cell, with the atoms held. Those are the states that were stable in r²SCAN or might become so, and the hybrid hasn't tested any other charge. The valence-band top is the perfect cell's highest level, moved by r²SCAN's step from its k-point to the true top, and the gap of 2.7 eV is HSE06's by our DFT code.", "As the Fermi level rises through the gap, the defect's charge goes from +1 to 0. (+1/0) is shallow: no deeper state of its electron was found, and a hydrogen-like model with a calculated band mass of 0.17 free-electron masses binds it by roughly 0.022 eV. No negative state was found to be stable in the gap.", "Counting from the valence-band top, the study from r²SCAN's energies, in the same gap, has (+1/0) shallow, about 0.022 eV from the conduction-band bottom by a hydrogen-like model.", "At a charge of +1, it has 4 Ga at 2.06 Å, where N had 4 Ga at 1.97 Å.", "In HSE06 some of the charge is in a band at a charge of 0, so that state is left out.", "These further numbers aren't settled. A state at a charge of 0 isn't counted, since some of the charge is in a band. If it is counted, then by HSE06's own states, at +1 and 0, (+1/0) lies 0.69 eV inside the conduction band. The energy of so spread an electron depends on the cell. At its one k-point, the perfect crystal's lowest empty level lies 1.23 eV above the conduction-band bottom, and the electron gains up to 0.17 eV by exchange with itself.", "A shallow level's depth isn't the hybrid's own, since the model takes its mass and permittivity from the study in r²SCAN. HSE06 often makes so wide a gap too narrow, by a few tenths of an eV or, in the widest, by over 2 eV, so levels may lie further from one edge or both than is given, and one just inside the true gap may be missed."]}, "run_times": {"this_property": ["Our DFT code, r²SCAN single point (16 atoms, 45 k-points): 10 s on 4 vCPUs (AMD EPYC).", "Our DFT code, HSE06 single point (16 atoms, 45 k-points): 62 s on 16 vCPUs (AMD EPYC).", "Our DFT code, r²SCAN single point with band energies (16 atoms, 100 k-points, bands at 4 k-points): 15 s on 4 vCPUs (AMD EPYC).", "Our DFT code, r²SCAN DFPT Γ-point phonons, permittivity and Born charges with their ground state (16 atoms, 96 k-points, 336-point k-mesh for the density and further k-points of its own for the field's response): 2.1 min on 16 vCPUs (AMD EPYC).", "pydefect, finite-size charge corrections, 11 runs: 2 to 3 s each on 4 vCPUs, summing to 23 s.", "Its runs, timed or not, include those on the perfect crystal, and the semilocal search for the defect's structures."]}}